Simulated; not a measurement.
{"formula": "Tl2SnCl4F2", "space_group": "C2/m", "property": "spin–orbit splittings at the band edges", "method": {"name": "r²SCAN with spin–orbit coupling", "program": "dft", "known_error": "In our tests on 11 semiconductors with no atom heavier than tellurium, r²SCAN's split-off energies were typically 5% under the measured ones (in Carrier and Wei, arXiv:cond-mat/0403409), while its gaps are usually too narrow, and its spin splittings have had only one test against measurement (Sakano et al., arXiv:1205.3005)."}, "notes": ["The bands, and so the gap, were made self-consistent with spin–orbit coupling, with no atom moved.", "The crystal has an inversion, which with time reversal keeps every level twofold, so no band's spins are split.", "Coordinates of k are in the reciprocal axes of the conventional cell.", "The remaining notes are on the crystal's structure and ground state.", "Without spin–orbit coupling, the gap in r²SCAN+rVV10 of a halide of Tl or Pb is typically about 10% too narrow."], "structure": {"cell": {"a": 8.996, "b": 9.866, "c": 6.672, "beta": 132.53}, "sites": [["Tl", "4g", 0, 0.2125, 0], ["Sn", "2c", 0, 0, 0.5], ["Cl", "4h", 0, 0.2475, 0.5], ["Cl", "4i", 0.2914, 0, 0.9874], ["F", "4i", 0.1708, 0, 0.412]], "relaxed_in": "r²SCAN+rVV10", "starting_structure": "a calculated one, made by putting other elements into a structure from the Materials Project or the Crystallography Open Database and relaxing it with the learned potential PET-OMat"}, "values": {"r²SCAN_gap_without_the_coupling_eV": 3.35, "r²SCAN_gap_with_the_coupling_eV": 3.34, "valence_top_at": "zone-boundary point k = (1, 0, −0.5)", "conduction_bottom_at": "Γ", "valence_spin_splitting_meV": 0, "valence_spin_splitting_coefficient_α_eV_Å": 0, "conduction_spin_splitting_meV": 0, "conduction_spin_splitting_coefficient_α_eV_Å": 0}, "ground_state": {"method": "r²SCAN+rVV10", "program": "dft", "energy_above_hull_meV_per_atom": 19, "magnetic_order": "none"}, "notes_on_the_results": {"notes": ["Without the coupling, neither edge is a threefold level that lies clear of the other bands, so no split-off energy is given."]}, "run_times": {"this_property": ["r²SCAN single point, 2 runs (9 atoms): 10 s (48 k-points) and 22 s (192 k-points) on 4 vCPUs (Intel Xeon).", "r²SCAN single point with band energies, 2 runs (9 atoms, 48 k-points): 12 s (bands at 21 k-points) and 31 s (bands at 96 k-points) on 4 vCPUs (Intel Xeon).", "r²SCAN+SOC single point with band energies (9 atoms, 48 k-points, with a search for the band edges over many further k-points): 21 s on 16 vCPUs (Intel Xeon).", "Together these used 11 vCPU-minutes."]}}